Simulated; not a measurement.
{"formula": "Y2Pd3Au3", "space_group": "R32", "property": "optical response and colour of a metal", "method": {"name": "r²SCAN", "program": "dft", "known_error": "In our tests on 21 metals, its reflectance near 633 nm missed the measured one by 4 percentage points in the median, but by 19 to 28 in copper, TiN and AuAl₂, and in an earlier test by 38 in VN."}, "notes": ["The spectrum is that of independent particles, without local fields or spin–orbit coupling. The free electrons' damping isn't calculated, but taken as 0.1 eV. The transitions between bands are smeared by 0.1 eV, and their lifetimes, which would smooth peaks and dips, are left out.", "A reflectance is a flat surface's at normal incidence, and the colour is that of its mirror reflection in daylight. They and ε are means over polarisations. The film is free-standing and has that mean ε, and the sunlight is AM1.5G. The sphere is far smaller than the wavelength, and a value for a range is a mean over photon energy.", "r²SCAN puts the filled d bands of Au too high, so any transitions from them begin too low, in a true metal by some tenths of an eV.", "The lowest plasmon is taken as the first energy at which ε₁ rises through zero with an ε₂ under 2, or under 5 if that zero is sharp. The strongest peak of energy loss can lie far higher. Over 8 eV ε₁ often grazes zero, so the plasmon can be many eV wide, and another zero could have counted. Its energy hasn't been tested against measurement."], "structure": {"cell": {"a": 7.368, "c": 9.726}, "sites": [["Y", "6c", 0, 0, 0.246], ["Pd", "9d", 0.2369, 0, 0], ["Au", "9e", 0.7599, 0, 0.5]], "relaxed_in": "r²SCAN", "starting_structure": "a calculated one from the Alexandria database"}, "values": {"unscreened_plasma_energy_of_free_electrons_eV": 4.29, "least_unscreened_plasma_energy_over_polarisations_eV": 4.24, "polarisation_of_plasmon_and_onset": "none, as they are those of the mean ε", "lowest_plasmon_eV": 11.01, "interband_onset_eV": null, "reflectance_percent": {"450 nm": 46, "550 nm": 51, "633 nm": 51, "650 nm": 51}, "permittivity_at_633_nm": {"ε1": 4.5, "ε2": 20}, "interband_ε2": {"0.5 eV": 38, "0.75 eV": 31, "1 eV": 12, "1.25 eV": 13, "1.5 eV": 14, "2 eV": 19, "3 eV": 12, "5 eV": 8.7}, "colour_CIELAB": {"L*": 76, "a*": -1, "b*": 5, "C*": 5}, "sunlight_absorbed_by_an_opaque_piece_percent": 48, "daylight_through_a_10_nm_film_percent": 25, "width_of_hyperbolic_range_eV": 0.0, "absorption_of_a_small_sphere_in_water_um2_per_um3": {"400 to 700 nm": 16, "700 to 1350 nm": 7.4}, "mean_interband_ε2_from_800_to_2500_nm": 20}, "ground_state": {"method": "r²SCAN", "program": "dft", "energy_above_hull_meV_per_atom": 89, "magnetic_order": "none"}, "notes_on_the_results": {"notes": ["The free electrons' plasma energy is 4.29 eV (4.3 across c and 4.2 along c). The mean ε₁ first rises through zero at 1.17 eV, but with an ε₂ of 13 that is too damped to count as a plasmon. The lowest zero that is sharp, or has little loss, is the plasmon at 11.01 eV.", "Up to 8 eV, the mean ε₂ of the transitions between bands has a local peak of 20 at 1.9 eV. It is already over 1 at 0.3 eV, the lowest energy that is looked at, so no onset is given. A clear window, in which it stays under 1 just above the plasmon, is looked for only where the plasmon lies under 5 eV.", "At 633 nm, depending on the polarisation, it reflects 53% across c and 49% along c, a contrast of 4 points.", "Between 0.5 and 5 eV, a small sphere of it in water absorbs with its most prominent peak at 1.12 eV, where its cross-section for each volume is 9.5 μm² per μm³ and ε is −3.8 + 10i for the polarisation that absorbs most. By 5 eV that cross-section has risen further, to 55. The sphere's plasmon needs ε₁ near −3.5 and a small ε₂.", "From 2.47 eV to 2.89 eV, ε₁ is negative for one polarisation and positive for another, and that is the widest of several such stretches. But to count as hyperbolic it has to be larger in size than ε₂ in both, and no such range is 0.05 eV wide. Within that stretch it comes nearest at 2.72 eV, where ε is 1.3 + 13i across c and −1.3 + 14i along c."]}, "run_times": {"this_property": ["r²SCAN single point with independent-particle optics (8 atoms, 500 k-points, 138 bands, k·p interpolation between the k-points): 3.7 min on 4 vCPUs (Intel Xeon)."]}}